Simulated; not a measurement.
{"formula": "FrK2CrO4", "space_group": "I-42m", "property": "band gap", "method": {"name": "HSE06, without phonons or spin–orbit coupling, but for the values that name the coupling", "program": "dft", "known_error": "In our tests on 44 magnetic insulators of 3d metals, HSE06 missed the measured gap, mostly an edge of absorption, by 0.7 eV on average, and was usually too wide."}, "notes": ["The least direct gap is taken within one spin.", "HSE06 can hold up moments and open a false gap in a compound that is really a metal, as many with one d electron or a mixed valence are.", "That is with the moments along c, and is only an estimate, since a magnet's band edges may be other states in the two methods.", "Coordinates of k are in the reciprocal axes of the conventional cell.", "The remaining notes are on the crystal's structure and ground state.", "Nearly all the compounds of Fr from which the hull is built are copies of like elements' compounds, so a missing competing phase is likelier than usual.", "r²SCAN+U can choose the wrong magnetic order, or give one to a crystal that really has none."], "caution": "The crystal's structure or ground state is in some doubt; see the notes after the results.", "structure": {"cell": {"a": 6.404, "c": 7.877}, "sites": [["Fr", "2a", 0, 0, 0], ["K", "4d", 0, 0.5, 0.25], ["Cr", "2b", 0, 0, 0.5], ["O", "8i", 0.158, 0.158, 0.3818]], "relaxed_in": "r²SCAN+U (U = 1 eV on Cr)", "starting_structure": "a guess, made by putting other elements into another crystal's structure, with its cell estimated from like compounds, by learned potentials and a fit to DFT's volumes"}, "values": {"band_gap_eV": 2.2, "gap_type": "indirect", "valence_top_at": "zone-boundary point k = (0.5, 0, 0.5)", "conduction_bottom_at": "zone-boundary point k = (0, 0, 1)", "least_direct_gap_eV": 2.5, "least_direct_gap_at": "zone-boundary point k = (0.5, 0, 0.5)", "band_gap_with_spin_orbit_eV": 2.2, "sizes_of_the_largest_moments_within_atomic_spheres_μB": {"Cr": 0.78}}, "ground_state": {"method": "r²SCAN+U", "program": "dft", "energy_above_hull_meV_per_atom": 19, "band_gap_eV": 0.45, "band_gap_with_spin_orbit_eV": 0.45, "magnetic_order": "ferromagnetic", "kind_of_order_is_decided_in_this_method": false}, "notes_on_the_results": {"notes": ["Both edges belong to the majority spin.", "Spin–orbit coupling doesn't change the gap in r²SCAN+U on this structure, and so is taken not to change HSE06's.", "The remaining notes are on the crystal's structure and ground state.", "The magnetic order is undecided, since the lowest states are too close to rank with confidence.", "The gap depends on the order: in r²SCAN+U and on the same k-points, another state, with opposed spins and no net moment, has a gap that is 0.19 eV wider."]}, "run_times": {"this_property": ["HSE06 single point with band energies (8 atoms, 75 k-points, bands at 4 k-points, spin-polarised): 36 s on 16 vCPUs (Intel Xeon)."]}}